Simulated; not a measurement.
{"formula": "Cu2HgSnSe4", "space_group": "I-42m", "property": "electric field gradients and quadrupole couplings", "method": {"name": "r²SCAN", "program": "dft", "known_error": "These runs use's own PAW data, which differ from the ground state's."}, "notes": ["The gradients are for atoms at rest. Vzz is the tensor's principal value of largest size. A coupling is the size of eQVzz/h, for the isotope's tabulated quadrupole moment Q (Stone, IAEA, INDC(NDS)-0833, 2021).", "Spin–orbit coupling is left out, which can move the gradients at and beside Hg and Sn. In our tests it moved some heavy elements' by next to nothing, and Bi's in Bi₂Se₃ by over half.", "We haven't compared a gradient at Hg with measurement, so the known error doesn't cover it.", "The remaining notes are on the crystal's structure and ground state.", "r²SCAN puts Cu's and Ag's filled d levels too high, so such a compound's gap is typically 0.6 to 1.1 eV too narrow, and can close."], "caution": "Some of these results are doubtful; see the notes after them.", "structure": {"cell": {"a": 5.865, "c": 11.481}, "sites": [["Cu", "4d", 0, 0.5, 0.25], ["Hg", "2a", 0, 0, 0], ["Sn", "2b", 0, 0, 0.5], ["Se", "8i", 0.2426, 0.2426, 0.3582]], "relaxed_in": "r²SCAN", "starting_structure": "a measured one from the Crystallography Open Database"}, "values": {"sites": {"Cu": {"Vzz_1e21_V_per_m2": -0.68, "asymmetry": 0.0, "isotope": "63Cu", "quadrupole_coupling_size_MHz": 3.64, "highest_NQR_line_MHz": 1.82}, "Hg": {"Vzz_1e21_V_per_m2": 1.22, "asymmetry": 0.0, "Vzz_axis": "along c", "isotope": "201Hg", "quadrupole_coupling_size_MHz": 11.4, "highest_NQR_line_MHz": 5.72}, "Sn": {"Vzz_1e21_V_per_m2": -2.18, "asymmetry": 0.0}, "Se": {"Vzz_1e21_V_per_m2": 21.9, "asymmetry": 0.65}}}, "ground_state": {"method": "r²SCAN", "program": "dft", "energy_above_hull_meV_per_atom": 0, "magnetic_order": "none"}, "notes_on_the_results": {"notes": ["At Cu, Sn and Se, a coarser mesh of k-points may change the gradient by up to a quarter, or by 0.04 × 10²¹ V/m² where it is small."]}, "run_times": {"this_property": ["r²SCAN single point with electric field gradients (8 atoms, 2,025 k-points): 2.6 min on 4 vCPUs (Intel Xeon).", "r²SCAN single point with electric field gradients on a coarser k-mesh as a check (8 atoms, 972 k-points): 50 s on 4 vCPUs (Intel Xeon).", "Together these used 14 vCPU-minutes."]}}